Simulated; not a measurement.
{"material": "A free film of polar orthorhombic (Pca2₁) Hf0.5Zr0.5O2 with (101) faces, 8 layers of cations thick, with its lattice free, with 1 × (OH⁻ added on the polarisation's positive face and H⁺ added on its negative one) in the cell", "series": ["A free film of polar orthorhombic (Pca2₁) Hf0.5Zr0.5O2 with (101) faces, 8 layers of cations thick, with 1 × (OH⁻ added on the polarisation's positive face and H⁺ added on its negative one) in the cell. What changes is the strain.", "A free film of polar orthorhombic (Pca2₁) Hf0.5Zr0.5O2 with (101) faces, 8 layers of cations thick, with its lattice free. What changes is what cancels the polarisation's bound charge.", "A free film of a compound in the phase polar orthorhombic (Pca2₁) with (101) faces, 8 layers of cations thick, with its lattice free, with 1 × (OH⁻ added on the polarisation's positive face and H⁺ added on its negative one) in the cell. What changes is the compound."], "method": "Plane-wave PAW DFT in VASP 6.6.1, with static nuclei and a 600 eV cutoff, on a neutral periodic film of Zr8Hf8O33H2 with 14 Å of vacuum and a dipole correction. It was cut from the crystal's r²SCAN+rVV10 structure (indexed on a cell of 5.248, 5.039 and 5.061 Å at 90.0°, 90.2° and 90.0°), with a face of 5.039 × 7.304 Å at 90.0°. Hf and Zr fill alternate planes, which cross the film. Energies are on a 2×1 k-mesh that is shifted off Γ. Levels are on a 2×2 one with Γ, which can miss a band's edge, and so are HSE06's energies, as differences from r²SCAN+rVV10's. One-shot HSE06 is HSE06's energy and levels on r²SCAN+rVV10's orbitals, without self-consistency. There is no vibrational energy, substrate or electrode. It began as the film that was found at that lattice with the help of the learned potential PET-MAD, whose search is in its own record, and r²SCAN+rVV10 then relaxed its atoms and its face's cell, with steps from PET-MAD. Areas are those before that, and its bonds are compared with the crystal's with that strain undone. Every atom was free, with no symmetry. The other functionals' values are single points on that structure and on its crystal's. By our own marks, a film keeps its phase if at most a twentieth of its middle layers' bonds break, as few are new, and as vectors they lie within 0.35 Å of the crystal's on average. A bond that moves by over 1.2 Å counts as broken.", "known_errors": ["We have no measured energy for this sort of ending.", "The crystals' ionisation energies in HSE06, one-shot or self-consistent, against 9 from photoemission on oxides and GaN: 7% off on average (our mark is 10%), and 3 are too large in size; the changes between them are 71% off (mark 50%), and 24 of 27 go the right way. This missed our marks.", "A search with twice the effort, from another seed, found a lower form, by over 0.02 J/m², in 3 of 34 films with an ending or moved ions that keep their phase. The largest gain was 0.09 J/m², or 8% of their mean surface energy.", "The records give the forms so found, but a film with no such start may have missed as much.", "With hydrogen on the faces, the levels depend on which of several nearly tied arrangements is lowest. In 33 of our first 94 watered films with several forms, those within 0.1 eV of each other differed by over 0.5 eV in the vacuum's step, and by up to 1.9 eV, or 30% of an ionisation energy.", "In PBEsol, Quantum ESPRESSO's energies for each area differ from VASP's by 1.1% on average, in 82 of our bare films.", "On average over the 306 of our bare Hf0.5Zr0.5O2 films that had both, one-shot HSE06 differs from self-consistent HSE06 by 0.2% in the energy for each area, +0.05 eV (+0.6%) in the ionisation energy and +0.13 eV (+2.4%) in the gap."], "doubts": ["Some of these results are doubtful; see the notes after them."], "thickness_at_the_crystal's_density_nm": 1.45, "r²SCAN+rVV10_phase": "Of the 81 bonds that its middle has as cut, it has broken 0, and it has made 0 new. As vectors they lie 0.14 Å from the crystal's. The coordination there is 6.8. So it keeps its phase.", "energies": {"about": "The film's energy over that of its crystal and the gases, for the area of its two faces, so it's their mean. The cell takes up 1 H2O, as free molecules at 0 K.", "surface_energy_J_per_m2": {"r²SCAN+rVV10": 1.376, "r²SCAN": 1.187, "PBEsol": 1.097, "LDA": 1.213, "one-shot HSE06": 1.111, "HSE06": 1.107, "spread_as_percent_of_the_main_value": 20}, "the_compound's_usual_phase": "monoclinic (P2₁/c)", "the_film's_energy_over_that_phase's_crystal_and_the_gases_meV_per_cation": {"r²SCAN+rVV10": 433.8, "r²SCAN": 395.4, "PBEsol": 370.3, "LDA": 391.5, "one-shot HSE06": 385.2, "HSE06": 384.5}, "its_own_crystal's_part_of_that_meV_per_cation": {"r²SCAN+rVV10": 38.7, "r²SCAN": 54.6, "PBEsol": 55.2, "LDA": 43.3, "one-shot HSE06": 66.1, "HSE06": 66.5}, "energy_of_the_change_from_the_bare_film_eV": {"for": "each pair of charges", "r²SCAN+rVV10": -0.416, "r²SCAN": -0.089, "PBEsol": 0.052, "LDA": -0.449, "one-shot HSE06": 0.279, "HSE06": 0.281, "methods_agree_on_the_sign": "no"}}, "r²SCAN+rVV10_stress": {"principal_strains_percent": [0.9, -2.96], "energy_gained_by_freeing_the_lattice_meV_per_cation": 25.5}, "r²SCAN+rVV10_polarisation": {"the_crystal's_bound_charge_by_formal_charges": "0.87 e on each face of the cell (38 μC/cm²), positive on the bottom", "opposite_charge_of_the_moved_ions_e": 1, "cations'_mean_shift_against_the_anions_along_x_y_and_the_normal_A": {"in_the_crystal": [0.0, -0.211, -0.197], "in_the_film's_middle": [-0.006, -0.249, -0.241]}, "about_that_shift": "The film's is the crystal's, plus the mean change in each middle cation's offset from the centre of the 8 anions that are its nearest in the unstrained crystal.", "that_shift_in_the_middle_along_the_crystal's_as_percent_of_it": 120}, "levels_eV": {"the_top's_vacuum_over_the_bottom's": {"r²SCAN+rVV10": 0.05, "r²SCAN": 0.05, "PBEsol": 0.07, "LDA": 0.1, "HSE06": -0.01}, "about_the_edges": "Against the vacuum beside each face. The film's own edges are its last filled and first empty levels, wherever in the film they lie. The crystal's edges are those of the bulk, placed by the mean potential at the middle layers' cations, so they leave out surface states and confinement.", "the_film's_own_edges": {"r²SCAN+rVV10": {"top": {"ionisation_energy": 6.29, "electron_affinity": 1.92}, "bottom": {"ionisation_energy": 6.24, "electron_affinity": 1.88}, "gap": 4.37}, "one-shot HSE06": {"top": {"ionisation_energy": 7.05, "electron_affinity": 1.47}, "bottom": {"ionisation_energy": 7.0, "electron_affinity": 1.42}, "gap": 5.58}, "HSE06": {"top": {"ionisation_energy": 6.96, "electron_affinity": 1.44}, "bottom": {"ionisation_energy": 6.97, "electron_affinity": 1.46}, "gap": 5.51}}, "the_crystal's_edges": {"r²SCAN+rVV10": {"top": {"ionisation_energy": 6.26, "electron_affinity": 1.76}, "bottom": {"ionisation_energy": 6.21, "electron_affinity": 1.71}, "gap": 4.5}, "one-shot HSE06": {"top": {"ionisation_energy": 7.01, "electron_affinity": 1.29}, "bottom": {"ionisation_energy": 6.96, "electron_affinity": 1.24}, "gap": 5.72}, "HSE06": {"top": {"ionisation_energy": 6.9, "electron_affinity": 1.27}, "bottom": {"ionisation_energy": 6.91, "electron_affinity": 1.28}, "gap": 5.63}}}, "r²SCAN+rVV10_structure": {"about": "Coordinations are Hoppe's effective ones, with their weighted bond lengths. An anion's charge is Bader's, with its hydrogens'. A face's anions are those down to 1.2 Å under its outer layer of cations.", "space_group_within_0.05_A": "P1", "its_cut_leaves_two_like_faces": false, "the_crystal": {"coordination": 6.8, "bond_A": 2.139, "bader_charge_e": 2.67, "anions": ["4 O on 3 cations at 2.11 Å, -1.33 e", "4 O on 4 cations at 2.18 Å, -1.34 e"]}, "layers_of_cations_from_the_top": {"coordination": [5.2, 6.3, 6.8, 6.8, 6.7, 6.9, 6.9, 5.3], "bond_A": [2.069, 2.123, 2.133, 2.134, 2.136, 2.147, 2.166, 2.067], "bader_charge_e": [2.61, 2.66, 2.67, 2.67, 2.67, 2.67, 2.65, 2.6]}, "spacings_between_them_A": [1.651, 1.929, 1.795, 1.85, 1.822, 1.844, 1.654], "their_changes_from_the_crystal's_percent": [-9.2, 6.1, -1.3, 1.8, 0.2, 1.4, -9.1], "each_face's_anions_and_any_foreign_ones_inside": {"top": ["1 O on 2 cations at 1.97 Å, -1.25 e", "3 O on 3 cations at 2.14 Å, -1.32 e", "1 OH on 2 cations at 2.21 Å, -0.70 e"], "bottom": ["1 O on 2 cations at 2.01 Å, -1.27 e", "2 O on 3 cations at 2.17 Å, -1.33 e", "1 OH on 2 cations at 2.19 Å, -0.69 e"]}, "cell_A": [[5.074, 0.043, 0.0], [0.062, 7.102, 0.0], [0.0, 0.0, 29.0]], "fractional_positions": {"H": "0.0979 0.9731 0.7592; 0.7844 0.2104 0.2408", "O": "0.9070 0.9769 0.7574; 0.5784 0.4704 0.7302; 0.0780 0.6042 0.7206; 0.4720 0.9932 0.7204; 0.0731 0.2266 0.6902; 0.4690 0.7260 0.6610; 0.9244 0.8587 0.6589; 0.5386 0.2509 0.6573; 0.9370 0.4894 0.6263; 0.5446 0.9899 0.5979; 0.0830 0.1182 0.5958; 0.4678 0.5068 0.5939; 0.0772 0.7529 0.5640; 0.4635 0.2482 0.5338; 0.9215 0.3803 0.5316; 0.5435 0.7647 0.5314; 0.9196 0.0133 0.5025; 0.5432 0.5069 0.4705; 0.0895 0.6496 0.4704; 0.4532 0.0263 0.4676; 0.0882 0.2750 0.4402; 0.9038 0.9276 0.4099; 0.4599 0.7765 0.4079; 0.5484 0.2804 0.4013; 0.9093 0.5480 0.3835; 0.0865 0.2149 0.3471; 0.4413 0.5595 0.3437; 0.5496 0.0339 0.3361; 0.1059 0.8512 0.3280; 0.8515 0.5662 0.2933; 0.4033 0.3295 0.2744; 0.8774 0.1659 0.2676; 0.3375 0.8328 0.2498", "Hf": "0.7237 0.2131 0.7193; 0.2576 0.4780 0.6674; 0.7362 0.7279 0.5995; 0.2668 0.9914 0.5367; 0.7354 0.2451 0.4719; 0.2699 0.5091 0.4123; 0.7503 0.7741 0.3527; 0.2450 0.0670 0.2868", "Zr": "0.7427 0.7400 0.7172; 0.2742 0.9991 0.6552; 0.7350 0.2633 0.5902; 0.2687 0.5211 0.5292; 0.7313 0.7824 0.4664; 0.2648 0.0471 0.4003; 0.7201 0.3224 0.3328; 0.2350 0.6044 0.2846"}}, "notes_on_the_results": {"doubts": ["The bare film leaves this phase, so the energy of the change from it includes that, and is only rough. "]}, "run_times": ["a crystal's r²SCAN+rVV10 relaxation in VASP, with steps from PET-MAD, 5 runs (12 to 24 atoms): 246 to 776 s each on 16 vCPUs (AMD EPYC, Intel Xeon).", "a search of the faces with the learned potential PET-MAD, 5 runs (48 to 51 atoms): 270 to 486 s each on 16 vCPUs (AMD EPYC, Intel Xeon).", "a film's r²SCAN+rVV10 relaxation in VASP, with steps from PET-MAD, 14 runs (48 to 51 atoms): 386 to 2,232 s each on 16 vCPUs (AMD EPYC, Intel Xeon).", "relaxations with the learned potential PET-MAD, 6 runs (48 to 51 atoms): 31 to 87 s each on 8 vCPUs (AMD EPYC, Intel Xeon).", "a film's single points in VASP, in r²SCAN+rVV10, r²SCAN, PBEsol and the LDA, with Bader's charges by critic2, 2 runs (48 to 51 atoms): 723 to 784 s each on 16 vCPUs (AMD EPYC).", "a film's one-shot HSE06 single point in VASP, after one in r²SCAN+rVV10, 2 runs (48 to 51 atoms): 700 to 883 s each on 16 vCPUs (AMD EPYC).", "a film's HSE06 single point in VASP, after one in r²SCAN+rVV10, 2 runs (48 to 51 atoms): 5,144 to 6,639 s each on 32 vCPUs (AMD EPYC, Intel Xeon).", "a crystal's single points in VASP, in r²SCAN+rVV10, r²SCAN, PBEsol and the LDA, with Bader's charges by critic2 (12 atoms): 143 s on 8 vCPUs (Intel Xeon).", "a crystal's one-shot HSE06 single point in VASP, after one in r²SCAN+rVV10, 3 runs (12 atoms): 174 to 288 s each on 8 vCPUs (AMD EPYC).", "a crystal's HSE06 single point in VASP, after one in r²SCAN+rVV10, 3 runs (12 atoms): 929 to 1,161 s each on 32 vCPUs (AMD EPYC).", "a crystal's single points in VASP, in r²SCAN+rVV10, r²SCAN, PBEsol and the LDA, with Bader's charges by critic2, 2 runs (12 atoms): 169 to 322 s each on 16 vCPUs (AMD EPYC).", "a molecule's r²SCAN+rVV10 relaxation in VASP, and its single points in the other functionals (3 atoms): 457 s on 16 vCPUs (AMD EPYC)."]}